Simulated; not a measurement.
{"formula": "Sm2Ti2O5S2", "space_group": "I4/mmm", "property": "the gap and the moments in a hybrid functional", "method": {"name": "a hybrid functional, starting from the crystal as relaxed in r²SCAN", "program": "dft", "settings": {"hybrid": "B3LYP"}, "run_in": "B3LYP", "as_run": ["The DFT code calculated the crystal as relaxed in r²SCAN, with no atom moved, in B3LYP, which has 20% exact exchange at every range, with parameters fitted to molecules."], "in_general": "Bands and any moments are made self-consistent in the hybrid from the ground state's magnetic order, with atoms held and without spin–orbit coupling. The less a crystal screens, the more exact exchange it needs. In our tests against 125 nonmagnetic solids' measured gaps, HSE06 was mostly nearer where PBE0 gave under 5 eV, which averaged 0.5 too wide. PBE0 was nearer above. Beyond 6.5 eV both fell short. The DFT code gives the levels and the moments, and our own scripts find the band edges among them.", "caveats": ["The 4f electrons of Sm are held in the core, so these bands lack their levels, some of which may really lie inside a gap.", "Our PAW files hold the 4f electrons of Sm in the core, as those of a trivalent ion, so its 4f moments and levels are left out unless a method treats that shell by name."]}, "notes": ["The DFT code calculated the crystal as relaxed in r²SCAN, with no atom moved, in B3LYP, which has 20% exact exchange at every range, with parameters fitted to molecules.", "The 4f electrons of Sm are held in the core, so these bands lack their levels, some of which may really lie inside a gap."], "structure": {"cell": {"a": 3.816, "c": 23.136}, "sites": [["Sm", "4e", 0, 0, 0.3344], ["Ti", "4e", 0, 0, 0.0776], ["O", "2a", 0, 0, 0], ["O", "8g", 0, 0.5, 0.0972], ["S", "4e", 0, 0, 0.2038]], "relaxed_in": "r²SCAN", "starting_structure": "a measured one from the Crystallography Open Database"}, "values": {"band_gap_by_B3LYP_in_eV": 2.25}, "notes_on_the_results": {"notes": ["Band gap (B3LYP): 2.25 eV, direct, at Γ. The valence bands are as high at the zone-boundary point k = (0, 0, 1), to within 0.01 eV. r²SCAN's own gap is 1.15 eV, and direct. Here k is in the reciprocal axes of the conventional cell."]}, "run_times": {"this_calculation": ["B3LYP single point with band energies (11 atoms, 147 k-points, bands at 1 k-point): 56 s on 16 vCPUs (AMD EPYC)."]}}